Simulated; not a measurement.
{"formula": "Tl2SnAs2O6", "space_group": "P-3m1", "property": "Mössbauer parameters", "of": {"nucleus": "119Sn"}, "method": {"name": "r²SCAN+rVV10", "program": "dft", "known_error": "In our tests its isomer shifts missed 27 measured ones by 0.12 mm/s on average, and its splittings were typically a quarter off, and too large for tin(II)."}, "notes": ["The parameters are for atoms at rest. Velocities are for the γ ray of 23.87 keV. The splitting has the sign of eQVzz, for the excited level's tabulated quadrupole moment Q of −132 mb (Stone, IAEA, INDC(NDS)-0833, 2021).", "The isomer shift is against CaSnO₃ or SnO₂, from the density at the nucleus by a straight line that is fitted to the measured shifts of 27 sites. How well it ranks similar crystals hasn't been tested.", "Spin–orbit coupling is left out, which can move the gradients at and beside Tl and Sn. In our tests it moved some heavy elements' by next to nothing, and Bi's in Bi₂Se₃ by over half.", "The remaining notes are on the crystal's structure and ground state.", "The gap in r²SCAN+rVV10 is typically 20 to 30% too narrow, by our tests.", "With spin–orbit coupling a gap in r²SCAN+rVV10 is usually too narrow, so it needn't be nearer the real one than the gap without."], "structure": {"cell": {"a": 5.566, "c": 6.802}, "sites": [["Tl", "2d", "1/3", "2/3", 0.3806], ["Sn", "1a", 0, 0, 0], ["As", "2d", "1/3", "2/3", 0.9332], ["O", "6i", 0.171, 0.829, 0.8125]], "relaxed_in": "r²SCAN+rVV10", "starting_structure": "a calculated one, made by putting other elements into a structure from the Materials Project or the Crystallography Open Database and relaxing it with the learned potential PET-OMat"}, "values": {"sites": {"Sn": {"isomer_shift_mm_per_s": 0.14, "quadrupole_splitting_mm_per_s": -0.13, "Vzz_1e21_V_per_m2": 1.52, "asymmetry": 0, "Vzz_axis": "along c"}}}, "ground_state": {"method": "r²SCAN+rVV10", "program": "dft", "energy_above_hull_meV_per_atom": 17, "magnetic_order": "none"}, "notes_on_the_results": {"notes": ["By Löwdin's projections, Sn's valence shell holds 0.84 s and 1.47 p electrons, of which the p orbital along the axis of Vzz holds 0.47 electrons, and the two across it 0.50 each on average. These counts move charge from anions to cations, so they compare only between sites with like neighbours, and to about 0.03 electron. In our tests an imbalance of under 0.2 electron followed the gradient poorly. In a few test crystals an s electron was worth about +3.6 mm/s of shift, and a p electron −0.4."]}, "run_times": {"this_property": ["r²SCAN+rVV10 single point with electric field gradients (11 atoms, 288 k-points): 8 s on 4 vCPUs (AMD EPYC).", "r²SCAN+rVV10 single point (11 atoms, 288 k-points): 23 s on 4 vCPUs (Intel Xeon).", "Together these used 2.1 vCPU-minutes."]}}